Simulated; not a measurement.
{"formula": "AgCoCrF6", "space_group": "P-31c", "property": "refractive index and optical absorption", "method": {"name": "r²SCAN+U by independent particles, moved to HSE06's gap, without excitons, local fields, phonons or spin–orbit coupling", "program": "dft", "known_error": "We have no test on magnets, and in our tests on 54 other crystals with direct gaps over 1.2 eV, it missed the refractive index measured below the gap by 3% on average."}, "notes": ["In a magnet one shift for all transitions is crude, and those within an ion's own shell, which colour many such crystals, are missing.", "The onsets share the error of HSE06's gap. In our tests on 44 magnetic insulators of 3d metals, HSE06 missed the measured gap, mostly an edge of absorption, by 0.7 eV on average, and was usually too wide.", "The remaining notes are on the crystal's structure and ground state.", "In our tests on five chlorides and bromides, the gap in r²SCAN with a U was up to 1.5 eV too narrow. We have tested no fluoride, whose gap may be several eV too narrow.", "r²SCAN+U can choose the wrong magnetic order, or give one to a crystal that really has none."], "caution": "The crystal's structure or ground state is in some doubt; see the notes after the results.", "structure": {"cell": {"a": 5.287, "c": 10.243}, "sites": [["Ag", "2b", 0, 0, 0], ["Co", "2c", "1/3", "2/3", 0.25], ["Cr", "2d", "2/3", "1/3", 0.25], ["F", "12i", 0.0185, 0.373, 0.6481]], "relaxed_in": "r²SCAN+U (U = 2.3 eV on Co and 1 eV on Cr)", "starting_structure": "a calculated one from the Alexandria database"}, "values": {"refractive_index_at_long_wavelengths": 1.56, "electronic_permittivity": 2.45, "refractive_index_at_589_nm": 1.58, "refractive_index_at_589_nm_by_polarisation": {"across c": 1.59, "along c": 1.57}, "birefringence_at_long_wavelengths": 0.025, "birefringence_at_589_nm": 0.025, "abbe_number": 46, "onset_of_direct_absorption_at_1_per_μm_eV": 4.86, "onset_above_band_gap_eV": 0.15, "onset_of_direct_absorption_at_10_per_μm_eV": 4.93, "direct_absorption_at_589_nm_per_μm": 0, "efficiency_of_an_ideal_solar_cell_0.5_μm_thick_by_direct_absorption_percent": 0.0}, "ground_state": {"method": "r²SCAN+U", "program": "dft", "energy_above_hull_meV_per_atom": 29, "magnetic_order": "ferromagnetic", "kind_of_order_is_decided_in_this_method": false}, "notes_on_the_results": {"notes": ["Every transition is moved up by 1.58 eV, which makes the least direct gap 4.80 eV, as in HSE06. The band gap in HSE06 is 4.71 eV, and without a phonon or the flip of a spin nothing is absorbed between the two.", "The transition across r²SCAN+U's least direct gap, at Γ, is forbidden or nearly so: its Kane energy 2|p|²/m is under 0.01 eV. No transition at that point up to 3.0 eV higher has a mean Kane energy of 1 eV.", "Up to 12 eV, the mean ε₂, smoothed by 0.1 eV, has peaks of 1.0 at 5.1 eV, 0.86 at 6.7 eV, 2.9 at 9.2 eV and 2.6 at 10.4 eV.", "The remaining notes are on the crystal's structure and ground state.", "The magnetic order is undecided, since the lowest states are too close to rank with confidence.", "The gap depends on the order: in r²SCAN+U and on the same k-points, another state, with opposed spins and no net moment, has a gap that is 0.14 eV wider."]}, "run_times": {"this_property": ["HSE06 single point with band energies (18 atoms, 32 k-points, bands at 2 k-points, spin-polarised): 60 s on 16 vCPUs (AMD EPYC).", "r²SCAN+U single point with independent-particle optics (18 atoms, 196 k-points, 172 bands, k·p interpolation between the k-points, spin-polarised): 45 s on 16 vCPUs (AMD EPYC).", "r²SCAN+U single point with independent-particle optics (18 atoms, 196 k-points, 1 k-point for the optics, 49 empty bands, spin-polarised): 34 s on 16 vCPUs (AMD EPYC).", "Together these used 37 vCPU-minutes."]}}